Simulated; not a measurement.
{"series": "HCOOH*, on the clean faces of conductors", "what_changes": "the face", "about": "These values are gathered from the members' own records, and the series may have further members that aren't given here. A pair of members is compared in the methods that have both. The methods disagree on it if two put it in opposite orders, each by more than any stated margin, and it's otherwise too close to tell if one is within that margin. Signs are counted likewise. A percentage is null where the mean size is within the margin. Agreement between methods doesn't show that they're right.", "quantities": [{"quantity": "the energy of HCOOH(g) → HCOOH*, in eV", "methods_and_checks": ["Plane-wave PAW DFT. rev-vdW-DF2 made the structures and vibrations, from starts that learned potentials proposed, and r²SCAN+rVV10, optB88-vdW and RPBE are single points on those structures. optB88-vdW is close kin to rev-vdW-DF2, so their agreement shows little, and RPBE has no dispersion, so it binds large fragments too weakly. A star marks what is adsorbed. Each fragment is alone in its cell on a clean face, where a film that grows is crowded and rough. Energies are electronic, with no zero-point energy unless they say so. Against 9 binding energies of H, O and small molecules on Ru, Rh and Ir, derived from measurements, the mean absolute error was 0.33 eV (29% of the mean size) in rev-vdW-DF2, 0.49 (43%) in r²SCAN+rVV10, 0.33 (29%) in optB88-vdW and 0.29 (25%) in RPBE. In rev-vdW-DF2, all of them were too strong. RPBE's error is mostly that of NH₃ and two alkanes, which it binds too weakly or not at all. In rev-vdW-DF2, 7 differences between them of over 0.2 eV (0.61 on average) were 25% off, and 100% had the right sign. So rev-vdW-DF2 missed our pass mark (0.2 eV and 25%, with differences under 50% off and 85% right in sign). Trends between faces are barely tested. No measured case had a halogen, a precursor or a large ligand, or was on Mo or a compound."], "members": [{"member": "Co(0001)", "rev-vdW-DF2": -0.65, "r²SCAN+rVV10": -0.79, "optB88-vdW": -0.69, "RPBE": -0.04}, {"member": "Cu(111)", "rev-vdW-DF2": -0.42, "r²SCAN+rVV10": -0.62, "optB88-vdW": -0.47, "RPBE": 0.11}, {"member": "Ir(100)", "rev-vdW-DF2": -0.85, "r²SCAN+rVV10": -1.06, "optB88-vdW": -0.87, "RPBE": -0.2}, {"member": "Ir(111)", "rev-vdW-DF2": -0.74, "r²SCAN+rVV10": -0.96, "optB88-vdW": -0.75, "RPBE": -0.06}, {"member": "Ir(211)", "rev-vdW-DF2": -1.11, "r²SCAN+rVV10": -1.35, "optB88-vdW": -1.12, "RPBE": -0.47}, {"member": "Mo(110)", "rev-vdW-DF2": -1.69, "r²SCAN+rVV10": -1.93, "optB88-vdW": -1.72, "RPBE": -0.67}, {"member": "Mo(111)", "rev-vdW-DF2": -1.72, "r²SCAN+rVV10": -1.97, "optB88-vdW": -1.77, "RPBE": -0.9}, {"member": "Mo(321)", "rev-vdW-DF2": -1.76, "r²SCAN+rVV10": -2.05, "optB88-vdW": -1.76, "RPBE": -1.07}, {"member": "Ni(111)", "rev-vdW-DF2": -0.67, "r²SCAN+rVV10": -0.84, "optB88-vdW": -0.71, "RPBE": -0.05}, {"member": "Pt(111)", "rev-vdW-DF2": -0.62, "r²SCAN+rVV10": -0.82, "optB88-vdW": -0.64, "RPBE": 0.04}, {"member": "Rh(100)", "rev-vdW-DF2": -0.79, "r²SCAN+rVV10": -0.98, "optB88-vdW": -0.82, "RPBE": -0.17}, {"member": "Rh(111)", "note": "In DFT 1 of its 5 starts didn't stay whole, and the lowest of those became COOH* + H*, so this minimum may be a high and short-lived one, whose energy is no guide to how strongly the face binds it.", "rev-vdW-DF2": -0.74, "r²SCAN+rVV10": -0.93, "optB88-vdW": -0.77, "RPBE": -0.09}, {"member": "Rh(211)", "rev-vdW-DF2": -1.0, "r²SCAN+rVV10": -1.19, "optB88-vdW": -1.03, "RPBE": -0.38}, {"member": "Ru(0001)", "rev-vdW-DF2": -0.84, "r²SCAN+rVV10": -1.02, "optB88-vdW": -0.86, "RPBE": -0.19}, {"member": "Ru(10-11)", "rev-vdW-DF2": -1.08, "r²SCAN+rVV10": -1.36, "optB88-vdW": -1.06, "RPBE": 0.0}, {"member": "Ru(10-15)", "note": "In DFT 1 of its 5 starts didn't stay whole, and the lowest of those became COOH* + H*, so this minimum may be a high and short-lived one, whose energy is no guide to how strongly the face binds it.", "rev-vdW-DF2": -1.31, "r²SCAN+rVV10": -1.6, "optB88-vdW": -1.29, "RPBE": -0.52}, {"member": "W(110)", "rev-vdW-DF2": -1.81, "r²SCAN+rVV10": -2.12, "optB88-vdW": -1.81, "RPBE": -0.78}], "agreement": {"margin": 0.05, "all methods but RPBE": {"on_each_member's_sign": {"agree": 17, "disagree": 0}, "on_each_pair's_order": {"agree": 119, "disagree": 0, "too_close_to_tell": 17}}, "all methods": {"on_each_member's_sign": {"agree": 12, "disagree": 1, "too_close_to_tell": 4}, "on_each_pair's_order": {"agree": 107, "disagree": 8, "too_close_to_tell": 21}}, "r²SCAN+rVV10 against rev-vdW-DF2": {"on_each_member's_sign": {"agree": 17, "disagree": 0}, "on_each_pair's_order": {"agree": 124, "disagree": 0, "too_close_to_tell": 12}, "mean_difference": -0.223, "mean_absolute_difference_as_percent_of_the_mean_size": 21.3, "mean_absolute_difference_in_changes_between_members_as_percent_of_their_mean_size": 10.9}, "optB88-vdW against rev-vdW-DF2": {"on_each_member's_sign": {"agree": 17, "disagree": 0}, "on_each_pair's_order": {"agree": 119, "disagree": 0, "too_close_to_tell": 17}, "mean_difference": -0.02, "mean_absolute_difference_as_percent_of_the_mean_size": 2.4, "mean_absolute_difference_in_changes_between_members_as_percent_of_their_mean_size": 4.8}, "RPBE against rev-vdW-DF2": {"on_each_member's_sign": {"agree": 12, "disagree": 1, "too_close_to_tell": 4}, "on_each_pair's_order": {"agree": 108, "disagree": 7, "too_close_to_tell": 21}, "mean_difference": 0.727, "mean_absolute_difference_as_percent_of_the_mean_size": 69.4, "mean_absolute_difference_in_changes_between_members_as_percent_of_their_mean_size": 33.5}}}]}